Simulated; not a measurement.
{"formula": "Rh2In2Ga", "space_group": "Immm", "property": "optical response and colour of a metal", "method": {"name": "r²SCAN", "program": "dft", "known_error": "In our tests on 21 metals, its reflectance near 633 nm missed the measured one by 4 percentage points in the median, but by 19 to 28 in copper, TiN and AuAl₂, and in an earlier test by 38 in VN."}, "notes": ["The spectrum is that of independent particles, without local fields or spin–orbit coupling. The free electrons' damping isn't calculated, but taken as 0.1 eV. The transitions between bands are smeared by 0.1 eV, and their lifetimes, which would smooth peaks and dips, are left out.", "A reflectance is a flat surface's at normal incidence, and the colour is that of its mirror reflection in daylight. They and ε are means over polarisations. The film is free-standing and has that mean ε, and the sunlight is AM1.5G. The sphere is far smaller than the wavelength, and a value for a range is a mean over photon energy. The dip is the lowest clear local minimum from 390 to 750 nm, and its place is only rough.", "The lowest plasmon is taken as the first energy at which ε₁ rises through zero with an ε₂ under 2, or under 5 if that zero is sharp. The strongest peak of energy loss can lie far higher. Over 8 eV ε₁ often grazes zero, so the plasmon can be many eV wide, and another zero could have counted. Its energy hasn't been tested against measurement."], "structure": {"cell": {"a": 3.891, "b": 5.693, "c": 7.929}, "sites": [["Rh", "4g", 0, 0.2584, 0], ["In", "4i", 0, 0, 0.3034], ["Ga", "2b", 0, 0.5, 0.5]], "relaxed_in": "r²SCAN", "starting_structure": "a calculated one from the Alexandria database"}, "values": {"unscreened_plasma_energy_of_free_electrons_eV": 6.06, "least_unscreened_plasma_energy_over_polarisations_eV": 4.65, "polarisation_of_plasmon_and_onset": "along a", "lowest_plasmon_eV": 13.8, "interband_onset_eV": null, "reflectance_percent": {"450 nm": 37, "550 nm": 44, "633 nm": 52, "650 nm": 53}, "permittivity_at_633_nm": {"ε1": -2.5, "ε2": 10}, "dip_in_reflectance": {"wavelength_nm": 470, "reflectance_percent": 37}, "interband_ε2": {"0.5 eV": 45, "0.75 eV": 22, "1 eV": 11, "1.25 eV": 10, "1.5 eV": 10, "2 eV": 9.6, "3 eV": 9.8, "5 eV": 12}, "plasmonic_quality_−ε1/ε2_at_633_nm": 0.25, "colour_CIELAB": {"L*": 73, "a*": 5, "b*": 9, "C*": 10}, "sunlight_absorbed_by_an_opaque_piece_percent": 41, "daylight_through_a_10_nm_film_percent": 43, "width_of_hyperbolic_range_eV": 0.0, "absorption_of_a_small_sphere_in_water_um2_per_um3": {"400 to 700 nm": 21, "700 to 1350 nm": 7.4}, "mean_interband_ε2_from_800_to_2500_nm": 17}, "ground_state": {"method": "r²SCAN", "program": "dft", "energy_above_hull_meV_per_atom": 40, "magnetic_order": "none"}, "notes_on_the_results": {"notes": ["The free electrons' plasma energy is 6.06 eV (7.2 along a, 4.6 along b and 6.0 along c). The plasmon is given for light polarised along a, where the crystal conducts best. That polarisation's ε₁ first rises through zero at 2.57 eV, but with an ε₂ of 7.4 that is too damped to count as a plasmon. The lowest zero that is sharp, or has little loss, is the plasmon at 13.80 eV.", "Up to 8 eV, the mean ε₂ of the transitions between bands has a local peak of 13 at 4.6 eV. For light polarised along a, the ε₂ of the transitions between bands is already over 1 at 0.3 eV, the lowest energy that is looked at, so no onset is given. A clear window, in which it stays under 1 just above the plasmon, is looked for only where the plasmon lies under 5 eV.", "At 633 nm, by axis, ε is −8.3 + 7.6i along a, 3.7 + 9.8i along b and −3.0 + 13i along c. Depending on the polarisation, it reflects 67% along a, 37% along b and 52% along c, a contrast of 30 points.", "The absorption of a small sphere of it in water has no strong, clear peak between 0.5 and 5 eV, but rises to 47 μm² per μm³ by 5 eV. The sphere's plasmon needs ε₁ near −3.5 and a small ε₂.", "From 1.24 eV to 2.57 eV, ε₁ is negative for one polarisation and positive for another, and that is the widest of several such stretches. But to count as hyperbolic it has to be larger in size than ε₂ in both, and no such range is 0.05 eV wide. Within that stretch it comes nearest at 2.25 eV, where ε is −4.0 + 7.3i along a, 4.7 + 8.7i along b and −1.5 + 11i along c."]}, "run_times": {"this_property": ["r²SCAN single point with independent-particle optics (5 atoms, 768 k-points, 384-point k-mesh for the optics, 75 bands, k·p interpolation between the k-points): 61 s on 4 vCPUs (AMD EPYC)."]}}